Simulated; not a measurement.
{"formula": "TlTiSn2Cl8", "space_group": "P-1", "property": "refractive index and optical absorption", "method": {"name": "r²SCAN+U+rVV10 by independent particles, moved to HSE06's gap, without excitons, local fields, phonons or spin–orbit coupling", "program": "dft", "known_error": "We have no test on magnets, and in our tests on 54 other crystals with direct gaps over 1.2 eV, it missed the refractive index measured below the gap by 3% on average."}, "notes": ["In a magnet one shift for all transitions is crude, and those within an ion's own shell, which colour many such crystals, are missing. If p, d or f levels of Tl form a band edge, spin–orbit coupling mixes them, which can brighten a weak or forbidden transition, though not one that parity forbids, and can shrink the spread between polarisations.", "The onsets share the error of HSE06's gap. In our tests on 44 magnetic insulators of 3d metals, HSE06 missed the measured gap, mostly an edge of absorption, by 0.7 eV on average, and was usually too wide.", "Coordinates of k are in the reciprocal axes of the conventional cell.", "The remaining notes are on the crystal's structure and ground state.", "In our tests on five chlorides and bromides, the gap in r²SCAN with a U was up to 1.5 eV too narrow.", "r²SCAN+U+rVV10 can choose the wrong magnetic order, or give one to a crystal that really has none.", "A U can give moments to a compound with one d electron that really has none, as it does the metal SrVO₃, and VO₂, whose ions really pair."], "caution": "Some of these results are doubtful; see the notes after them.", "values": {"refractive_index_at_long_wavelengths": 2.07, "electronic_permittivity": 4.3, "refractive_index_at_589_nm": 2.15, "refractive_index_at_589_nm_by_polarisation": {"at 54° from a": 2.09, "at 38° from b": 2.15, "at 32° from c": 2.22}, "birefringence_at_long_wavelengths": 0.114, "birefringence_at_589_nm": 0.137, "abbe_number": null, "onset_of_direct_absorption_at_1_per_μm_eV": 3.44, "onset_above_band_gap_eV": 0.81, "onset_of_direct_absorption_at_10_per_μm_eV": 4.34, "direct_absorption_at_589_nm_per_μm": 0, "efficiency_of_an_ideal_solar_cell_0.5_μm_thick_by_direct_absorption_percent": 3.0}, "structure": {"cell": {"a": 5.925, "b": 6.853, "c": 8.177, "alpha": 92.64, "beta": 106.24, "gamma": 92.93}, "sites": [["Tl", "1a", 0, 0, 0], ["Ti", "1b", 0, 0, 0.5], ["Sn", "2i", 0.4545, 0.4208, 0.7338], ["Cl", "2i", 0.1506, 0.7196, 0.3762], ["Cl", "2i", 0.2006, 0.2157, 0.3614], ["Cl", "2i", 0.2465, 0.5966, 0.9711], ["Cl", "2i", 0.3497, 0.0468, 0.7604]], "relaxed_in": "r²SCAN+U+rVV10 (U = 1.4 eV on Ti)", "starting_structure": "a calculated one from the Alexandria database"}, "ground_state": {"method": "r²SCAN+U+rVV10", "program": "dft", "energy_above_hull_meV_per_atom": 33, "magnetic_order": "ferromagnetic", "kind_of_order_is_decided_in_this_method": false}, "notes_on_the_results": {"notes": ["Every transition is moved up by 0.86 eV, which makes the least direct gap 2.63 eV, as in HSE06. That is also its band gap.", "The transition across r²SCAN+U+rVV10's least direct gap, at the zone-boundary point k = (−0.5, 0.5, 0.5), is forbidden or nearly so: its Kane energy 2|p|²/m is under 0.01 eV. The first transition at that point whose mean Kane energy is 1 eV or more lies 1.96 eV higher.", "Direct absorption that is under 1 per μm, but can still matter in a thick piece, begins at the least direct gap of 2.63 eV.", "Some polarisation reaches 1 per μm at 2.79 eV, but from 2.98 to 3.38 eV none does, and only at 3.63 eV do they all. The first polarisation lies at 17° from a and the last at 52° from a, 57° apart. In between, the strongest absorption falls back to 0.00 per μm, at 3.15 eV.", "Up to 10 eV, the mean ε₂, smoothed by 0.1 eV, has a peak of 6.9 at 6.7 eV.", "The mean index rises by 0.0668 from 656 to 486 nm, for an Abbe number of 17.3, which doesn't count, since the crystal absorbs at or near those wavelengths.", "Sunlight (AM1.5G) offers 4.8 mA/cm² above the band gap of 2.63 eV, of which a film 500 nm thick on a mirror, with no reflection at its front, absorbs 1.4. With only the radiative loss of a perfect absorber with that gap, a film's efficiency would be 3.0%.", "A weaker band lies below the main absorption, and the onset at 1 per μm may be either's.", "The remaining notes are on the crystal's structure and ground state.", "The magnetic order is undecided, since the lowest states are too close to rank with confidence."]}, "run_times": {"this_property": ["HSE06 single point with band energies (12 atoms, 32 k-points, bands at 6 k-points, spin-polarised): 65 s on 16 vCPUs (Intel Xeon).", "r²SCAN+U+rVV10 single point with independent-particle optics (12 atoms, 144 k-points, 72-point k-mesh for the optics, 118 bands, k·p interpolation between the k-points, spin-polarised): 82 s on 16 vCPUs (Intel Xeon).", "r²SCAN+U+rVV10 single point with independent-particle optics (12 atoms, 144 k-points, 1 k-point for the optics, 27 empty bands, spin-polarised): 1.7 min on 16 vCPUs (Intel Xeon).", "Together these used 66 vCPU-minutes."]}}